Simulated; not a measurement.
{"fragment": "Ti(NH3)Br", "formula": "TiH3NBr", "face": "TiN(100)", "about": "Part of a network of reactions for the thermal atomic layer deposition of TiN on itself. The slab was cut from the crystal at rev-vdW-DF2's lattice (a = 4.230 Å), and is 6.4 Å thick, with its lowest 50% of atoms held and N and Ti outermost. In rev-vdW-DF2 it had the lowest surface energy of 6 endings with the film's own formula, of 6 low-index faces that aren't polar, each in its smallest cell. In rev-vdW-DF2's tests of this slab with Cl, CO and an adatom, a finer k-mesh than the energies' moved an energy of adsorption by up to 0.03 eV (1.4%), a wider cell (where the site was the same) by 0.010 eV (0.5%), and more held layers by 0.12 eV (6.2%), where the percentages are of those energies' mean size. Its low work function can bring the program's warning of density in the vacuum, but 7.5 Å more vacuum moved the energies of NH₃, NH₂ and Br by under 0.001 eV (0.1% of their binding). Vibrations are taken on a rigid slab, so by the reduced mass the stretch of a bond to one of its N, other than H's, can be a quarter or more too low.", "method": "Plane-wave PAW DFT. rev-vdW-DF2 made the structures and vibrations, from starts that learned potentials proposed, and r²SCAN+rVV10, optB88-vdW and RPBE are single points on those structures. optB88-vdW is close kin to rev-vdW-DF2, so their agreement shows little, and RPBE has no dispersion, so it binds large fragments too weakly. A star marks what is adsorbed. Each fragment is alone in its cell on a clean face, where a film that grows is crowded and rough. Energies are electronic, with no zero-point energy unless they say so. The slab is Ti48N48, with its lowest 48 atoms held, in a cell of 1.07 nm² by 25 Å, with a dipole correction. Its k-mesh is 2×2 shifted for structures and 3×3 for energies, which are extrapolated from a Gaussian smearing of 0.2 eV. Each energy had a search for lower electronic states. rev-vdW-DF2's also tested for a magnet, and the other methods have spin only where it found one. Free molecules and solids were relaxed in rev-vdW-DF2 too, in cells and meshes of their own, and each method has one cutoff for them and the slab. Atoms count as bonded within 1.22 times the sum of their covalent radii plus 0.1 Å, and hollows of different stacking aren't told apart. Wavenumbers are with the slab held still, so by the reduced mass the stretch of a bond to one of its atoms is too low, by up to about half where that atom is much the lighter.", "search": "The learned potential PET-MAD relaxed 112 starts, which were made by docking it at random sites. It then tried 64 changes to the lowest. Another learned potential relaxed 144 more starts. DFT relaxed 3 of the proposed structures.", "known_errors": ["Against 9 binding energies of H, O and small molecules on Ru, Rh and Ir, derived from measurements, the mean absolute error was 0.33 eV (29% of the mean size) in rev-vdW-DF2, 0.49 (43%) in r²SCAN+rVV10, 0.33 (29%) in optB88-vdW and 0.29 (25%) in RPBE. In rev-vdW-DF2, all of them were too strong. RPBE's error is mostly that of NH₃ and two alkanes, which it binds too weakly or not at all. In rev-vdW-DF2, 7 differences between them of over 0.2 eV (0.61 on average) were 25% off, and 100% had the right sign. So rev-vdW-DF2 missed our pass mark (0.2 eV and 25%, with differences under 50% off and 85% right in sign). Trends between faces are barely tested. No measured case had a halogen, a precursor or a large ligand, or was on Mo or a compound.", "In all 26 whole reactions that were checked against tabulated enthalpies (of metal halides, carbonyls and RuO₄), all four methods put the way from the gaseous precursor to the film too far uphill, by a mean 1.6 to 1.9 eV a molecule (47% to 57% of the mean size). Their spread doesn't show this error, and how it's shared among the steps is unknown.", "A random 75 early fragments were searched again, about three times as hard and from another seed. In rev-vdW-DF2 that found a state over 0.1 eV lower (3% of a mean formation energy) in 6 of them, by at most 0.8 eV. The larger ones among them had had about 50 to 65 starts on PET-MAD, where later ones have 112."], "formation_energy_eV": {"reaction": "Ti(solid) + HBr(g) + NH3(g) → Ti(NH3)Br* + 0.5 H2(g)", "rev-vdW-DF2": -1.89, "r²SCAN+rVV10": -2.19, "optB88-vdW": -2.08, "RPBE": -0.96, "range": "1.23 eV, 69% of their mean size (0.30 eV without RPBE)", "signs": "agree"}, "in_rev-vdW-DF2": {"bonded": "Ti to 1 N and 4 Ti; Br to 1 Ti", "bonds_to_the_slab_Å": {"Ti1–N(s)": [1.9], "Ti1–Ti(s)": [2.74, 2.89, 3.08, 3.23], "Br2–Ti(s)": [2.86]}, "own_bonds_Å": {"Ti1–Br2": 2.48, "Ti1–N3": 2.22, "N3–H4": 1.03, "N3–H5": 1.03, "N3–H6": 1.03}, "bader_charge_e": 0.37, "bader_charges_e": {"Ti1": 1.07, "Br2": -0.69, "N3": -1.14, "H4": 0.37, "H5": 0.37, "H6": 0.4}, "work_function_eV": {"clean": 3.17, "with_it": 2.91}, "d_band_centre_of_the_bonded_atoms_when_clean_eV": 0.79, "moment_of_the_cell_μB": 0.84, "largest_move_of_a_slab_atom_Å": 0.13, "wavenumbers_cm-1": "43 55 57 79 99 131 192 217 308 382 484 525 1137 1562 1571 3240 3356 3402", "structure_Å": "Ti1 0.00 0.00 1.89; Br2 -2.15 -0.85 2.79; N3 1.27 1.30 3.15; H4 0.79 1.86 3.87; H5 2.08 0.84 3.59; H6 1.63 1.95 2.43; Ti(s) -0.55 1.80 -0.10; Ti(s) 2.09 0.02 -0.12; Ti(s) -2.24 -0.81 -0.07; Ti(s) 0.35 -2.52 -0.11; N(s) -0.08 -0.36 0.02"}, "run_times": ["a search for a fragment's poses with the learned potential PET-MAD (102 atoms): 408 s on 16 vCPUs (AMD EPYC).", "relaxations with a learned potential, and not DFT (102 atoms): 27 s on one shared H100.", "rev-vdW-DF2 relaxation of a slab, 4 runs (96 to 102 atoms): 72 to 571 s each on 16 vCPUs (AMD EPYC, Intel Xeon).", "rev-vdW-DF2 single point on a slab, with a search for lower electronic states, 2 runs (96 atoms): 53 to 339 s each on 16 vCPUs (AMD EPYC, Intel Xeon).", "r²SCAN+rVV10 single point on a slab, with a search for lower electronic states (96 atoms): 141 s on 16 vCPUs (AMD EPYC).", "optB88-vdW single point on a slab, with a search for lower electronic states (96 atoms): 53 s on 16 vCPUs (AMD EPYC).", "RPBE single point on a slab, with a search for lower electronic states (96 atoms): 125 s on 16 vCPUs (Intel Xeon).", "rev-vdW-DF2 single point on a slab, with a search for lower electronic states (102 atoms): 228 s on 32 vCPUs (AMD EPYC).", "rev-vdW-DF2 force constants of an adsorbate by finite differences in the DFT code (102 atoms): 1,177 s on 16 vCPUs (Intel Xeon).", "r²SCAN+rVV10 single point on a slab, with a search for lower electronic states (102 atoms): 421 s on 32 vCPUs (AMD EPYC).", "optB88-vdW single point on a slab, with a search for lower electronic states (102 atoms): 205 s on 32 vCPUs (AMD EPYC).", "RPBE single point on a slab, with a search for lower electronic states (102 atoms): 271 s on 32 vCPUs (Intel Xeon)."]}